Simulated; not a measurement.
{"formula": "CuMgGe2O6", "space_group": "C2/c", "property": "relaxed structure and formation energy", "method": {"name": "r²SCAN", "program": "dft", "known_error": "On oxides and halides in our tests, it missed measured formation enthalpies by 0.07 eV per atom and volumes by 1% on average. Its competing phases and elements may have used any of our builds. Put on one zero, their energies agreed within 0.13 meV per atom in nine of ten, but about one magnetic run in fifty ended in another state."}, "notes": ["A learned potential took the relaxation's first steps, and DFT finished it. No distortion of lower symmetry was looked for, except any that an order of spins or orbitals brings, so the crystal may be unstable against one.", "The hull is built from a list of measured and predicted phases of these elements, in the same method. Most of those were relaxed by a learned potential and then loosely by DFT, which in a few left the potential's cell as it was.", "In our tests the cohesive energies of 22 transition metals missed by 0.4 eV per atom on average, and a compound carries its elements' errors in proportion.", "A label such as O1 counts that element's sites, in the structure's order.", "The formation energy is relative to fcc Cu, hcp Mg, diamond Ge and O₂ molecules.", "The relaxed crystal is itself among the listed phases, one from the Materials Project.", "Its gap is called direct or indirect in the zone of the magnetic cell, which is twice as large as the crystal's primitive cell and folds its bands.", "r²SCAN can choose the wrong magnetic order, or give one to a crystal that really has none."], "caution": "Some of these results are doubtful; see the notes after them.", "structure": {"cell": {"a": 9.66, "b": 9.175, "c": 5.096, "beta": 102.84}, "sites": [["Cu", "4e", 0, 0.0958, 0.25], ["Mg", "4e", 0, 0.7315, 0.25], ["Ge", "8f", 0.2003, 0.4062, 0.3036], ["O", "8f", 0.1132, 0.096, 0.6174], ["O", "8f", 0.1193, 0.2619, 0.1216], ["O", "8f", 0.1415, 0.4314, 0.6109]], "relaxed_in": "r²SCAN", "before_relaxation": {"source": "a calculated one from the Alexandria database", "space_group": "C2/c", "cell": {"a": 9.776, "b": 9.23, "c": 5.183, "beta": 102.44}, "sites": [["Cu", "4e", 0, 0.0977, 0.25], ["Mg", "4e", 0, 0.7327, 0.25], ["Ge", "8f", 0.2003, 0.4065, 0.3005], ["O", "8f", 0.1136, 0.0941, 0.6219], ["O", "8f", 0.1187, 0.2612, 0.1208], ["O", "8f", 0.1407, 0.4305, 0.6074]]}}, "values": {"formation_energy_eV_per_atom": -1.823, "energy_above_hull_meV_per_atom": 52, "cohesive_energy_eV_per_atom": 4.86, "band_gap_eV": 0.88, "gap_is_direct": false, "least_direct_gap_eV": 0.9, "density_g_per_cm3": 4.96, "volume_Å3_per_atom": 11.01, "magnetic_order": "antiferromagnetic", "kind_of_order_is_decided_in_this_method": true, "net_moment_μB_per_formula_unit": 0.0, "dimensions_of_bonding": 3, "is_polar": false, "nearest_neighbours_Å": {"Ge–O": 1.7, "Cu–O": 1.95, "Mg–O": 1.99}, "neighbours": {"Cu": "6 O (2 at 1.95, 2 at 2.10 and 2 at 2.25 Å) [CuO₆ octahedron, uneven bonds, angles 77 to 98°]", "Mg": "6 O (2 at 1.99, 2 at 2.12 and 2 at 2.24 Å) [MgO₆ octahedron, uneven bonds, angles 83 to 96°]", "Ge": "4 O at 1.70 to 1.81 Å [GeO₄ tetrahedron, angles 104 to 116°]", "O1": "1 Ge at 1.76 Å, 2 Cu at 1.95 and 2.25 Å and 1 Mg at 2.12 Å", "O2": "1 Ge at 1.70 Å, 1 Mg at 1.99 Å and 1 Cu at 2.10 Å", "O3": "2 Ge at 1.80 and 1.81 Å (117° apart) and 1 Mg at 2.24 Å"}, "shortest_distances_of_other_pairs_Å": {"Cu–Mg": 3.0, "Ge–Ge": 3.08, "Cu–Cu": 3.1, "Cu–Ge": 3.26, "Mg–Ge": 3.3}, "lowest_mixture_of_other_formulas": [{"formula": "MgGeO3", "space_group": "C2/c", "share_of_atoms": 0.5, "formation_energy_eV_per_atom": -2.351, "structure_is_from": "the Materials Project"}, {"formula": "GeO2", "space_group": "P4_2/mnm", "share_of_atoms": 0.3, "formation_energy_eV_per_atom": -1.818, "structure_is_from": "the Materials Project"}, {"formula": "CuO", "space_group": "C2/c", "share_of_atoms": 0.2, "formation_energy_eV_per_atom": -0.771, "structure_is_from": "the Materials Project"}], "energy_above_that_mixture_meV_per_atom": 52}, "notes_on_the_results": {"notes": ["In a separate calculation of its elastic constants at 0 K, a strain lowered the structure's energy, so it came out mechanically unstable. These values are for it undistorted.", "Through its 6 O, Cu shares edges with 2 Cu and 3 Mg, and corners with 6 Ge. Through its 6 O, Mg shares edges with 3 Cu, and corners with 8 Ge. Through its 4 O, Ge shares corners with 3 Cu, 4 Mg and 2 Ge (Ge–O–Ge 117°).", "Learned potentials relaxed some other structures of this formula and put them higher, and DFT didn't calculate them, so one may still be lower. The nearest is in space group P2_1/c, and is estimated to lie about 10 meV per atom higher.", "Without a U, the gap in r²SCAN of a compound with moments on an open d shell can be several times too narrow."]}, "run_times": {"relaxation_and_ground_state": ["The learned potential PET-MAD, first guess at the structure, which DFT may not use (20 atoms): 10 s on 4 vCPUs (AMD EPYC).", "r²SCAN single point, 2 runs (20 atoms): 14 s (90 k-points, light settings) and 17 s (48 k-points, spin-polarised) on 4 vCPUs (AMD EPYC).", "r²SCAN single point, 17 runs (spin-polarised): from 8 s (20 atoms, 90 k-points, light settings) to 27 s (40 atoms, 96 k-points) on 16 vCPUs (AMD EPYC), summing to 4.6 min.", "r²SCAN relaxation (20 atoms, 90 k-points, spin-polarised, 7 steps): 18 s on 16 vCPUs (AMD EPYC).", "r²SCAN single point with band energies, 2 runs (40 atoms, 96 k-points, spin-polarised): 35 s (bands at 11 k-points) and 94 s (bands at 123 k-points) on 16 vCPUs (AMD EPYC).", "Together these used 1.9 vCPU-hours."]}}